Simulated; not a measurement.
{"formula": "Na2ZnV2O7", "space_group": "P-42_1m", "property": "surface energy and band edges", "of": {"face": "(1 0 0)", "termination": "NaO, with VO at 1.54 Å beneath it as cut"}, "method": {"name": "r²SCAN on a slab, with HSE06 for the band edges that are marked so", "program": "dft", "known_error": "In our tests on ten faces, ionisation energies were on average 0.4 eV off in HSE06 and 0.8 in r²SCAN, and up to 1.1 and 1.7 too low (MgO), and seven faces' affinities 0.3 and 0.4 eV off on average, and up to 0.9 and 1.2; the surface energy is untested."}, "notes": ["The cut isn't flat, but goes round some atoms.", "The cut breaks 24.0 Na–O (2.46 to 2.96 Å) and 4.8 Zn–O (1.93 Å) bonds per nm², for the two new faces together.", "The slab is bare and stoichiometric. A learned potential (PET-OMat) chose its cut and starting positions, from which r²SCAN relaxed it, with its middle held. A reconstruction may have been missed.", "The remaining notes are on the crystal's structure and ground state.", "In a chromate or an alkali metal's vanadate, the gap in r²SCAN can be too wide, as four were by 15 to 23% in our tests."], "caution": "Some of these results are doubtful; see the notes after them.", "values": {"surface_energy_J_per_m2": 0.66, "ionisation_energy_eV": 5.89, "electron_affinity_eV": 2.3, "ionisation_energy_hse06_eV": 6.76, "electron_affinity_hse06_eV": 1.85, "gap_at_face_eV": 3.58, "tensile_surface_stress_averaged_over_directions_N_per_m": 0.2, "outer_atoms_move_out_from_slab_middle_A": {"O": -0.11, "Na": -0.16}}, "structure": {"cell": {"a": 8.248, "c": 5.062}, "sites": [["Na", "4e", 0.1639, 0.6639, 0.4915], ["Zn", "2a", 0, 0, 0], ["V", "4e", 0.3548, 0.8548, 0.0776], ["O", "2c", 0, 0.5, 0.7975], ["O", "4e", 0.3526, 0.8526, 0.7527], ["O", "8f", 0.0954, 0.171, 0.7924]], "relaxed_in": "r²SCAN", "starting_structure": "a calculated one from the Materials Project", "slab": {"atoms": 72, "thickness_A": 24.7, "surface_cell": {"a": 5.06, "b": 8.25, "gamma": 90.0}}}, "ground_state": {"method": "r²SCAN", "program": "dft", "energy_above_hull_meV_per_atom": 12, "magnetic_order": "none"}, "notes_on_the_results": {"notes": ["Relaxing moves Na atoms by up to 2.6 Å, so the values are of a face that has rearranged, and may no longer end as it was cut.", "Relaxed in a learned potential, the crystal itself gains a little by distorting, which may have lowered this surface energy by up to 0.03 J/m²."]}, "run_times": {"this_property": ["The learned potential PET-OMat, first guess at the structure, which DFT may not use (24 atoms): 15 s on 4 vCPUs (AMD EPYC).", "The learned potential PET-OMat, screening and relaxations of candidate slabs, 3 runs (at most 128 atoms): from 2.8 min (1 face) to 14 min (12 faces) on 16 vCPUs, summing to 21 min.", "r²SCAN relaxation in a fixed cell (72 atoms, 4 k-points, cell with vacuum, 6 steps): 34 s on 4 vCPUs (AMD EPYC 9R45).", "r²SCAN relaxation in a fixed cell, 7 runs (cell with vacuum): from 24 s (96 atoms, 4 k-points, 7 steps) to 2.2 min (48 atoms, 8 k-points, 11 steps) on 16 vCPUs, summing to 7.5 min.", "r²SCAN single point, 6 runs: from 15 s (24 atoms, 54 k-points) to 64 s (72 atoms, 9 k-points, cell with vacuum) on 4 vCPUs, summing to 3.9 min.", "r²SCAN single point, 9 runs (cell with vacuum): from 14 s (96 atoms, 9 k-points) to 63 s (120 atoms, 9 k-points) on 16 vCPUs, summing to 3.9 min.", "r²SCAN single point with band energies, 4 runs (cell with vacuum): from 70 s (96 atoms, 9 k-points, bands at 10 k-points) to 4.7 min (120 atoms, 9 k-points, bands at 14 k-points) on 16 vCPUs, summing to 8.7 min.", "r²SCAN single point with band energies, 2 runs (24 atoms, bands at 1 k-point): 9 s (16 k-points) and 13 s (36 k-points) on 4 vCPUs (Intel Xeon).", "HSE06 single point with band energies (24 atoms, 16 k-points, bands at 1 k-point): 33 s on 16 vCPUs (AMD EPYC).", "HSE06 single point, 4 runs (cell with vacuum): from 63 s (48 atoms, 6 k-points) to 3.6 min (72 atoms, 4 k-points) on 16 vCPUs, summing to 8.6 min.", "Together these used 14 vCPU-hours.", "These runs were for 4 cuts of its faces together."]}}